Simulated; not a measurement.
{"fragment": "TaF4", "formula": "TaF4", "face": "TaSi₂(10-12)", "about": "Part of a network of reactions for the thermal atomic layer deposition of TaSi2 on itself. The slab was cut from the crystal at rev-vdW-DF2's lattice (a = 4.800, c = 6.586 Å), and is 7.6 Å thick, with its lowest 52% of atoms held and Si outermost. In rev-vdW-DF2 it had the lowest surface energy of 24 endings of 6 low-index faces that aren't polar, each in its smallest cell, at chemical potentials midway between those of the film's equilibria with its two neighbouring solids. In rev-vdW-DF2's tests of this slab with Cl, CO and an adatom, a finer k-mesh than the energies' moved an energy of adsorption by up to 0.009 eV (0.6%), a wider cell (where the site was the same) by 0.01 eV (0.7%), and more held layers by 0.06 eV (3.8%), where the percentages are of those energies' mean size.", "method": "Plane-wave PAW DFT. rev-vdW-DF2 made the structures and vibrations, from starts that learned potentials proposed, and r²SCAN+rVV10, optB88-vdW and RPBE are single points on those structures. optB88-vdW is close kin to rev-vdW-DF2, so their agreement shows little, and RPBE has no dispersion, so it binds large fragments too weakly. A star marks what is adsorbed. Each fragment is alone in its cell on a clean face, where a film that grows is crowded and rough. Energies are electronic, with no zero-point energy unless they say so. The slab is Ta27Si60, with its lowest 45 atoms held, in a cell of 1.53 nm² by 22.5 Å, with a dipole correction. Its k-mesh is 2×2 shifted for structures and 3×3 shifted for energies, which are extrapolated from a Gaussian smearing of 0.2 eV. Each energy had a search for lower electronic states. rev-vdW-DF2's also tested for a magnet, and the other methods have spin only where it found one. Free molecules and solids were relaxed in rev-vdW-DF2 too, in cells and meshes of their own, and each method has one cutoff for them and the slab. Atoms count as bonded within 1.22 times the sum of their covalent radii plus 0.1 Å, and hollows of different stacking aren't told apart. Wavenumbers are with the slab held still, so by the reduced mass the stretch of a bond to one of its atoms is too low, by up to about half where that atom is much the lighter.", "search": "The learned potential PET-MAD relaxed 64 starts, which were made by docking it at random sites. It then tried 32 changes to the lowest. Another learned potential relaxed 96 more starts. DFT relaxed 5 of the proposed structures.", "known_errors": ["Against 9 binding energies of H, O and small molecules on Ru, Rh and Ir, derived from measurements, the mean absolute error was 0.33 eV (29% of the mean size) in rev-vdW-DF2, 0.49 (43%) in r²SCAN+rVV10, 0.33 (29%) in optB88-vdW and 0.29 (25%) in RPBE. In rev-vdW-DF2, all of them were too strong. RPBE's error is mostly that of NH₃ and two alkanes, which it binds too weakly or not at all. In rev-vdW-DF2, 7 differences between them of over 0.2 eV (0.61 on average) were 25% off, and 100% had the right sign. So rev-vdW-DF2 missed our pass mark (0.2 eV and 25%, with differences under 50% off and 85% right in sign). Trends between faces are barely tested. No measured case had a halogen, a precursor or a large ligand, or was on Mo or a compound.", "In all 26 whole reactions that were checked against tabulated enthalpies (of metal halides, carbonyls and RuO₄), all four methods put the way from the gaseous precursor to the film too far uphill, by a mean 1.6 to 1.9 eV a molecule (47% to 57% of the mean size). Their spread doesn't show this error, and how it's shared among the steps is unknown.", "A random 75 early fragments were searched again, about three times as hard and from another seed. In rev-vdW-DF2 that found a state over 0.1 eV lower (3% of a mean formation energy) in 6 of them, by at most 0.8 eV. The larger ones among them had had about 50 to 65 starts on PET-MAD, where later ones have 112."], "first_starts_that_became_something_else_on_PET-MAD": {"TaF3* + F*": 3}, "adsorption_energy_eV": {"reaction": "TaF4(g) → TaF4*", "unpaired_electrons_in_the_gas": 1, "rev-vdW-DF2": -2.35, "r²SCAN+rVV10": -2.52, "optB88-vdW": -2.38, "RPBE": -1.49, "range": "1.03 eV, 47% of their mean size (0.17 eV without RPBE)", "signs": "agree"}, "formation_energy_eV": {"reaction": "Ta(solid) + 4 HF(g) → TaF4* + 2 H2(g)", "rev-vdW-DF2": -5.23, "r²SCAN+rVV10": -5.66, "optB88-vdW": -5.61, "RPBE": -4.52, "range": "1.14 eV, 22% of their mean size (0.43 eV without RPBE)", "signs": "agree"}, "desorption": {"about": "Whole, by detailed balance with an ideal gas, assuming that every collision sticks with no barrier, on 15 sites a nm². It may react sooner. The adsorbate's atoms vibrate harmonically on a rigid slab, with imaginary modes and those under 50 cm⁻¹ raised to that, which understates the entropy of what is loosely bound.", "°C": [200, 300, 400], "rev-vdW-DF2_zero_point_change_on_adsorbing_eV": 0.03, "free_energy_of_adsorption_at_10_Pa_eV": {"rev-vdW-DF2": [-0.98, -0.71, -0.44], "r²SCAN+rVV10": [-1.15, -0.88, -0.61], "optB88-vdW": [-1.01, -0.74, -0.47], "RPBE": [-0.12, 0.15, 0.42]}, "log10_rate_constant_per_s": {"rev-vdW-DF2": [-6.7, -2.6, 0.3], "r²SCAN+rVV10": [-8.5, -4.1, -0.9], "optB88-vdW": [-7.0, -2.8, 0.1], "RPBE": [2.4, 5.0, 6.8], "range": [10.9, 9.1, 7.7], "range_without_RPBE": [1.8, 1.5, 1.2]}}, "in_rev-vdW-DF2": {"bonded": "Ta to 1 Si and 1 Ta; F to 1 Si", "bonds_to_the_slab_Å": {"Ta1–Ta(s)": [2.76], "Ta1–Si(s)": [2.89], "F5–Si(s)": [1.75]}, "own_bonds_Å": {"Ta1–F2": 1.88, "Ta1–F3": 1.86, "Ta1–F4": 1.88, "Ta1–F5": 2.26}, "bader_charge_e": -0.6, "bader_charges_e": {"Ta1": 2.18, "F2": -0.65, "F3": -0.64, "F4": -0.65, "F5": -0.85}, "work_function_eV": {"clean": 4.94, "with_it": 5.11}, "d_band_centre_of_the_bonded_atoms_when_clean_eV": 0.62, "largest_move_of_a_slab_atom_Å": 0.08, "wavenumbers_cm-1": "27 56 69 102 130 136 157 180 203 246 289 442 632 643 659", "poses_and_their_eV_above_it_on_the_structures_mesh": [["Ta to 1 Si and 1 Ta; F to 1 Si", 0.0], ["Ta to 2 Si and 1 Ta; F to 1 Si", 0.27], ["Ta to 2 Si and 1 Ta; F to 1 Si", 0.39], ["Ta to 3 Si and 2 Ta; F to 1 Si; F to 1 Ta", 0.43], ["Ta to 3 Si and 2 Ta; F to 1 Ta", 0.54]], "structure_Å": "Ta1 0.00 0.00 1.96; F2 1.54 0.88 2.57; F3 -1.22 1.21 2.68; F4 -0.89 -1.55 2.53; F5 1.57 -1.60 1.71; Ta(s) -0.25 0.31 -0.77; Si(s) 1.42 -1.53 -0.03"}, "run_times": ["a search for a fragment's poses with the learned potential PET-MAD (92 atoms): 350 s on 16 vCPUs (AMD EPYC).", "relaxations with a learned potential, and not DFT (92 atoms): 12 s on one shared H100.", "rev-vdW-DF2 relaxation of a slab, 6 runs (87 to 92 atoms): 36 to 235 s each on 16 vCPUs (AMD EPYC).", "rev-vdW-DF2 single point on a slab, with a search for lower electronic states, 3 runs (87 to 92 atoms): 24 to 279 s each on 16 vCPUs (AMD EPYC).", "r²SCAN+rVV10 single point on a slab, with a search for lower electronic states, 2 runs (87 to 92 atoms): 109 to 151 s each on 16 vCPUs (AMD EPYC).", "optB88-vdW single point on a slab, with a search for lower electronic states, 2 runs (87 to 92 atoms): 45 to 53 s each on 16 vCPUs (AMD EPYC).", "RPBE single point on a slab, with a search for lower electronic states, 2 runs (87 to 92 atoms): 39 to 41 s each on 16 vCPUs (AMD EPYC).", "rev-vdW-DF2 force constants of an adsorbate by finite differences in the DFT code (92 atoms): 405 s on 16 vCPUs (AMD EPYC)."]}